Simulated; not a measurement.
{"formula": "Fe4CoIrSi2", "space_group": "P-4m2", "property": "magnetic ground state among collinear orders", "method": {"name": "r²SCAN", "program": "dft", "known_error": "On metals of V to Ni other than oxides and halides in our tests, it told rightly whether a magnet has a net moment or is an antiferromagnet in 82 of 96, made strong magnets' net moments 14% too large on average, and gave moments to 13 of 22 that have no magnetic order. Its competing phases and elements may have used any of our builds. Put on one zero, their energies agreed within 0.13 meV per atom in nine of ten, but about one magnetic run in fifty ended in another state."}, "notes": ["The moments are spins alone, and a site's is that within a sphere whose radius is about 0.4 of its atom's shortest bond.", "A label such as Fe1 counts that element's sites, in the structure's order.", "The values with spin–orbit coupling rest on a further run, with no atom moved and the spins started along c. All the others leave it out.", "The polarisation is averaged over about 0.1 eV.", "Moments that are too large can reverse the polarisation's sign, as they do in iron.", "r²SCAN puts the magnetic metals Cr, Fe and Co too low in energy beside many of their compounds, so one that has been made can seem unstable, most of all where that element is among its competing phases.", "In our tests r²SCAN made most magnetic metals' net moments too large, a few by over half. A weak moment can be several times too large, and even a large one may not be real."], "caution": "Some of these results are doubtful; see the notes after them.", "structure": {"cell": {"a": 3.998, "c": 5.754}, "sites": [["Fe", "1a", 0, 0, 0], ["Fe", "1c", 0.5, 0.5, 0.5], ["Fe", "2g", 0, 0.5, 0.2339], ["Co", "1b", 0.5, 0.5, 0], ["Ir", "1d", 0, 0, 0.5], ["Si", "2g", 0, 0.5, 0.759]], "relaxed_in": "r²SCAN", "starting_structure": "a calculated one from the Open Quantum Materials Database"}, "values": {"magnetic_order": "ferromagnetic", "kind_of_order_is_decided_in_this_method": true, "net_moment_μB_per_formula_unit": 10.46, "magnetisation_T": 1.33, "site_moments_μB": {"Fe1": 1.74, "Fe2": 1.93, "Fe3": 2.91, "Co": 1.32, "Ir": 0.21, "Si": -0.06}, "spin_polarisation_at_fermi_level_percent": 10, "with_spin_orbit": {"sizes_of_spin_moments_μB": {"Fe": {"from": 1.78, "to": 2.92}, "Co": 1.34, "Ir": 0.2}, "net_spin_moment_μB_per_formula_unit": 10.61}, "without_it_on_the_same_k_points": {"sizes_of_spin_moments_μB": {"Fe": {"from": 1.77, "to": 2.93}, "Co": 1.34, "Ir": 0.21}, "net_spin_moment_μB_per_formula_unit": 10.59}, "list_of_orders": [{"order": "parallel spins", "energy_meV_per_magnetic_atom": 0}, {"order": "spins opposed in none of the Fe1–Fe3 pairs at 2.41 Å, half of the Fe2–Fe3 pairs at 2.52 Å and half of the Co–Fe2 pairs at 2.87 Å", "energy_meV_per_magnetic_atom": 93}, {"order": "spins opposed in 1/4 of the Fe1–Fe3 pairs at 2.41 Å, 1/4 of the Fe2–Fe3 pairs at 2.52 Å and none of the Co–Fe2 pairs at 2.87 Å", "energy_meV_per_magnetic_atom": 129}, {"order": "spins opposed in all of the Fe1–Fe3 pairs at 2.41 Å, all of the Fe2–Fe3 pairs at 2.52 Å and all of the Co–Fe2 pairs at 2.87 Å", "energy_meV_per_magnetic_atom": 388}]}, "ground_state": {"method": "r²SCAN", "program": "dft", "energy_above_hull_meV_per_atom": 22}, "notes_on_the_results": {"notes": ["By their coarse meshes of k-points, the list's energies can be several meV off.", "This is the lowest state found from 22 collinear starts. The list's distances and energies, per Fe or Co atom, are from rougher runs with fewer k-points, on the structure relaxed from parallel spins. With the two compared states relaxed and with the full k-points, the best other state lies 79 meV per Fe or Co atom higher. The list leaves out further states, from +154 up."]}}